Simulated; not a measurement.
{"film": "Rh", "face": "Rh(111)", "precursor": "RhCp(CO)2", "co_reactants": ["CH3CH2I", "H2"], "abbreviations": {"CpH": "cyclopentadiene, C5H6", "Cp": "cyclopentadienyl, C5H5"}, "about": "A calculated cycle of thermal atomic layer deposition (ALD), in growth on one face of the film itself, so it says nothing of nucleation on another material. Its values are calculated, and use a measurement only where they say so. The precursor and the process may never have been tried, and volatility wasn't calculated. * marks an adsorbed species, (g) a gas and (s) a solid. Formulas show which atoms are joined, and no multiple bonds.", "caveat": "In rev-vdW-DF2's tests of this slab with Cl, CO and an adatom, a finer k-mesh than the energies' moved an energy of adsorption by up to 0.01 eV (0.6%), a wider cell (where the site was the same) by 0.04 eV (2.1%), and more held layers by 0.06 eV (3.0%), where the percentages are of those energies' mean size. The clean slab has no moment in rev-vdW-DF2, but r²SCAN+rVV10 has a magnetic state that is 3 meV an atom lower, which isn't used.", "series": ["Thermal ALD on Rh(111) with CH3CH2I and then H2, in which the metal's precursor changes", "Thermal ALD on Rh(111) from RhCp(CO)2, in which the co-reactant changes", "Thermal ALD from RhCp(CO)2 and CH3CH2I and then H2, in which the film or its face changes"], "conditions": "RhCp(CO)2 at 10 Pa for 2 s, then CH3CH2I at 100 Pa for 10 s, then H2 at 100 Pa for 10 s, each followed by 5 s in vacuum.", "method": {"slab": "The slab was cut from the crystal at rev-vdW-DF2's lattice (a = 3.811 Å), and is 6.6 Å thick, with its lowest 50% of atoms held.", "dft": "Plane-wave PAW DFT in our DFT code. Each adsorbed fragment and each step was calculated alone on a slab about 11 to 14 Å wide. Learned potentials proposed poses and paths, and rev-vdW-DF2 gave the structures and the adsorbates' harmonic vibrations. r²SCAN+rVV10, optB88-vdW and RPBE are single points on those. optB88-vdW is close kin to rev-vdW-DF2, so their agreement shows little. RPBE has no dispersion, and can leave a molecule unbound on those structures, which acts as a false barrier to its landing, so its kinetics means little for bulky precursors.", "network": "The steps were listed by rule: the loss of each ligand, the scissions of small fragments, chosen transfers of H and of ligands, and the ways to volatile products. A step outside that list may be faster. A metal complex or silane that any of our cycles doses is taken only in the pose in which it lands, even where a step makes it on the face. Some have a form that is lower by 0.2 to about 2 eV, so such a step can be far too slow. A larger ligand breaks down only by the one or two routes that a rough search with the learned potential PET-MAD found easiest, and takes H in one order. That choice matters: for one Ru precursor, adding other cycles' carbon fragments cut the growth 7 to 600 times, and the precursor's own deposition thousands of times.", "rates": "Harmonic transition-state theory, on the adsorbates' own modes less a saddle's lowest, with those under 50 cm⁻¹ raised to that, and ideal gases with their full entropy. There's no tunnelling, and equivalent paths count once. Diffusion and a molecule's landing in its adsorbed state are assumed to have no barrier. An atom joins or leaves a solid, with no barrier, as a bare adatom. On a flat face a lone one usually lies well above the solid, so the last ligand may leave more easily at a real step or island. A metal atom can also do so with one of the face's O, as at a kink, and in a further run with one halogen. Either can give etching, which may or may not be real. Where DFT's layers of a compound film's own elements, or of Al or Zn, gather into islands, atoms also pass straight between those and the solids, which can speed etching as well as growth, though a step's values are a lone adatom's. Other atoms first have to leave theirs.", "simulation": "Our own mean-field rate equations, with 15 sites a nm² and nothing fitted to measurements, ran from the clean face for up to 100 cycles. Residues can go on building up for thousands, so even a growth that isn't marked as still changing may later fall, or stop. By-products never return, one with a metal, Si or B but no C or H leaves no faster than its vapour pressure in that functional allows (where it isn't also a reactant, and the calculated solids and 100 Pa of O2 can make it up; RPBE's is often many powers of ten above the others', and can give false etching), and the face keeps its structure. In a cycle, residues stay on top and block the face, and a solid that their chemical potentials favour is only noted. The precursor was also run by itself, on the steps that all its cycles on this face share, and once more with its metal's carbides, nitrides, oxides and phosphides free to grow and one atomic layer of the film within reach. Any carbon of its own can also become graphite, with no barrier, in a third such run, and in no other. In those three its own O, and its N except on a nitride, are crowded as its other fragments are. No other solid has a surface of its own, so the model can miss the growth of an oxide that ends a real window. The cycles ended sooner only where they repeated exactly, or were very slow to integrate. Any others are marked as still changing if their deposit varied by over 5% plus 0.005 atoms a nm² in the last 30, unless they swing. A swing's mean can depend on the time steps. Bare foreign adatoms that are under 1e-20 a site name no solid, unless the face also holds islands of them, or bare carbon chains.", "crowding": "A fragment's binding weakens as in DFT's layers of it, or of one with the same two or more atoms other than H, and steeply beyond the densest, which a small cell can make too sharp for a large ligand. Any other, and NH3, is raised by the layer's spreading pressure times its van der Waals footprint, and if it's volatile by at most its binding. Any attraction in DFT's layers is left out, unless single atoms gather into islands. A gas with a calculated vapour pressure counts as volatile above 1e-4 Pa, a sharp switch that can itself start or stop the growth. Only this cycle's own layers lend their curves, so another cycle on this face may crowd the same fragment differently. A molecule that may lie on top of the layer takes almost no room, so one that evaporates slowly can pile up past a layer. A metal complex's saddle is raised as its reactants are, and any other by the mean of its two sides. There are no hydrogen bonds between unlike species, so NH3 and H2O are hindered too much. In 5678 of our rev-vdW-DF2 calculations of a fragment or a saddle in a layer of another, made after this rule was chosen, the mean rise was 0.52 eV, and 0.80 eV by this rule, whose mean error was 0.50 eV (77% of the rises' mean size). 40% of those layers were of O, CO, Cl or F, and 75% on pure metals. A full layer can jam, since a step's products need their whole size in it, which can give a false lack of growth. Growth can be very sensitive to those sizes: making one residue 7% smaller cut one cycle's a hundredfold, and giving fragments that differ only in H their own sizes, in place of one, moved some onsets by over 200 K, in several functionals alike. The model also assumes that H crowds only H, that bare metal atoms crowd only each other, that a co-reactant's own O, N, halogen, Si, B, Al or Zn species crowd only each other (but for O beside a halide or oxide precursor), and that all the rest crowd each other. In DFT's layers those groups do crowd each other. The assumption stands in for a real layer's defects and for reactions on top of it, so the groups' amounts can add up to more than a real face holds. One further run has a single group. Where a layer was calculated in two cells, and its lone fragment binds more strongly in the wider one than in the narrower, that gain counts as part of the crowding here, also for the fragments that take its curve, and so isn't in the printed steps."}, "checks_against_measurements": ["This model missed our pass mark against published processes (70% of each outcome right, and temperatures within 50 K, better than guessing their median and 75% in order). So did an earlier version, whose cases guided its changes. It ran at its own doses, on flat faces, and is fitted to no case, but wasn't built blind to any. Growth counted, self-limited or not, at any temperature that the paper tried, unless one foreign solid stayed favoured. The figures are rev-vdW-DF2's. Its new cases are too few for a pass. Of 6 processes that grew the metal, it grew it in 3, but all of those are just old cases with one more dose. In 6 that grew an oxide or a nitride, it grew no metal, but nothing else either. For 7 precursors, its temperatures of decomposition were a mean 219 K from the published ones (42% of the absolute temperature; +162 K with its sign), or 120 K (23%; +40 K) if their carbon can become graphite, against 85 K for guessing their median. Many of the published ones are only upper bounds, and one is disputed. On the old cases, which are no test of the changes, it grew the metal in 19 of the 24 that did (RPBE in 4, and rev-vdW-DF2 in 2 if every adsorbate crowds every other), and wrongly in 3 of the 11 that didn't. It was off by 78 K (16%; +58 K) in 18 lowest reported temperatures of growth, against 47 K for guessing, and by 267 K (50%; +255 K) in 8 of decomposition, or 126 K (24%; +37 K) with graphite, against 86 K. Temperatures outside 50 to 650 °C count as those ends, and without graphite 9 of the 15 precursors didn't decompose below 650 °C. Most of the processes that grew the metal burn the ligands of Ru, Rh or Ir, and none confirms the model's growth from a chloride, or of a silicide or an aluminide.", "Against the tabulated enthalpies of 26 whole reactions of 12 precursors (halides, carbonyls and RuO₄), for each molecule of precursor, the mean absolute error was 1.57 eV (47% of the mean size) in rev-vdW-DF2, 1.59 (47%) in r²SCAN+rVV10, 1.94 (57%) in optB88-vdW and 1.76 (52%) in RPBE. Every one was too far uphill in every method, so the methods' spread doesn't show this error. VASP repeated three of them in all but RPBE, and was a further 0.05 to 0.36 eV uphill (2% to 13% of the error). In rev-vdW-DF2, 93 differences between them of over 0.3 eV (5.1 on average) were 15% off, and 95% had the right sign. So rev-vdW-DF2 missed our pass mark (0.5 eV and 15%). For 3 that burn two precursors' ligands, the mean absolute error was 5.53 eV (8.9% of the mean size) in rev-vdW-DF2, 4.46 (7.1%) in r²SCAN+rVV10, 5.67 (9.1%) in optB88-vdW and 4.88 (7.8%) in RPBE. So rev-vdW-DF2 missed our pass mark (the same).", "Against 15 barriers of small molecules on Ru, Rh, Ir and NiAl, derived from measurements (three are those of functionals that match molecular beams, one of them RPBE), the mean absolute error was 0.41 eV (46% of the mean size) in rev-vdW-DF2, 0.50 (55%) in r²SCAN+rVV10, 0.35 (39%) in optB88-vdW and 0.16 (18%) in RPBE. On average rev-vdW-DF2 put the 7 from the gas 0.56 eV (77%) too low, the 5 splittings on the surface 0.29 eV (31%) too low and the 3 recombinations 0.28 eV (22%) too high. In rev-vdW-DF2, 29 differences between them of over 0.2 eV (0.87 on average) were 58% off, and 86% had the right sign. So rev-vdW-DF2 missed our pass mark (0.2 eV and 25%, with differences under 50% off and 85% right in sign). RPBE met it. Trends between faces are barely tested. No measured case had a halogen, a precursor or a large ligand, or was on Mo or a silicide.", "Against 9 binding energies of H, O and small molecules on Ru, Rh and Ir, derived from measurements, the mean absolute error was 0.33 eV (29% of the mean size) in rev-vdW-DF2, 0.49 (43%) in r²SCAN+rVV10, 0.33 (29%) in optB88-vdW and 0.29 (25%) in RPBE. In rev-vdW-DF2, all of them were too strong. RPBE's error is mostly that of NH₃ and two alkanes, which it binds too weakly or not at all. In rev-vdW-DF2, 7 differences between them of over 0.2 eV (0.61 on average) were 25% off, and 100% had the right sign. So rev-vdW-DF2 missed our pass mark (0.2 eV and 25%, with differences under 50% off and 85% right in sign). Trends between faces are barely tested. No measured case had a halogen, a precursor or a large ligand, or was on Mo or a compound."], "this_network": {"fragments": 76, "steps": {"with a saddle": 100, "with no saddle on their lowest proposed path": 1, "with an estimated top": 4, "dropped, since a fragment of theirs falls apart by itself": 3}, "layers": 13}, "how_steps_are_given": "Each functional's list is the reaction energy and the barrier (electronic, in eV), and log10 of the rate constant per second at 200, 300 and 400 °C. All are for the bare face, and count from reactants that lie apart, so crowding changes them. A rate is the constant times each reactant's coverage, and a landing's is for one site at its dose's pressure. The bonds and the prefactor are rev-vdW-DF2's, and the prefactor goes with the electronic barrier at 300 °C. The lists of fastest steps rank only scissions, chosen transfers and desorption, and not additions or most other reverse steps, which may be faster.", "cycle": {"simulation": "rev-vdW-DF2's at 350 °C", "outcome": "self-limited growth", "its last cycle's balance for each Rh atom, to two figures, without traces but with side reactions, which an endless supply of gas can make huge": "RhCp(CO)2(g) + 0.16 CH3CH2I(g) + 4.5 H2(g) → Rh(s) + 0.41 CpH(g) + 0.21 C2H4(g) + 2 CO(g) + 2.9 CH4(g) + 0.14 HI(g)", "route": "One closed route along that cycle's net flows, for one unit of Rh. Others run beside it, so its net reaction needn't be the balance. On balance this route takes up no CH3CH2I.", "net": {"reaction": "RhCp(CO)2(g) + 17/6 H2(g) → Rh(s) + 2/3 CpH(g) + 2 CO(g) + 5/3 CH4(g)", "electronic energy, and free energy at 200, 300 and 400 °C with each gas at 1 bar, in eV": {"rev-vdW-DF2": [-0.65, -0.87, -0.98, -1.07], "r²SCAN+rVV10": [-0.79, -1.0, -1.11, -1.21], "optB88-vdW": [-0.73, -0.94, -1.05, -1.15], "RPBE": [-0.82, -1.03, -1.14, -1.24]}, "agreement": "The functionals agree on the sign at 300 °C, where they differ by up to 0.16 eV, or 15% of its mean size.", "by_other_methods": {"about": "Enthalpy at 298 K, partly from measurement. The gases and the solid's free atoms are in each method, in Gaussians, with rev-vdW-DF2's vibrations. The atoms condense by their elements' measured enthalpies of sublimation (CRC Handbook, 2000), and a compound forms from its elements in rev-vdW-DF2. It has no spin–orbit coupling, whose lowering of a heavy atom would put deposition further downhill. No rate or simulation uses it. Against the tabulated enthalpies of 12 reductions of gaseous halides and oxides by H₂, the mean absolute error was 0.46 eV (20% of the mean size) in ωB97M-V, 0.55 (23%) in ωB97M(2) and 0.35 (15%) in CCSD(T). So ωB97M-V missed our pass mark (0.5 eV and 15%). On the 26 reactions by which the slabs' methods were checked, the mean absolute error was 0.72 eV (21% of the mean size) in ωB97M-V, 0.85 (25%) in ωB97M(2) and 0.32 (9.4%) in CCSD(T). On the 3 that burn ligands, the mean absolute error was 1.68 eV (2.7% of the mean size) in ωB97M-V, 1.68 (2.7%) in ωB97M(2) and 0.32 (2.1%) in CCSD(T) (on the 1 that gave a value). No scored case had Rh or Ir.", "enthalpy_at_25_°C_eV": {"CCSD(T)": -1.05, "ωB97M-V": -1.58, "ωB97M(2)": -0.81}}}, "doses": [{"dose": "RhCp(CO)2", "sum": "RhCp(CO)2(g) → Rh(s) + 2/3 CpH(g) + 1/3 CCHCHCHC* + 2 CO(g)", "steps": [{"step": "RhCp(CO)2(g) → RhCp(CO)2*", "rev-vdW-DF2": [-3.17, 0.0, 3.7, 3.7, 3.7], "r²SCAN+rVV10": [-3.64, 0.0, 3.7, 3.7, 3.7], "optB88-vdW": [-3.18, 0.0, 3.7, 3.7, 3.7], "RPBE": [-1.42, 0.0, 3.7, 3.7, 3.7]}, {"step": "RhCp(CO)2* → RhCp(CO)* + CO*", "rev-vdW-DF2": [-0.6, 0.05, 12.2, 12.3, 12.4], "r²SCAN+rVV10": [-0.75, 0.04, 12.3, 12.4, 12.5], "optB88-vdW": [-0.46, 0.05, 12.2, 12.3, 12.4], "RPBE": [-0.03, 0.03, 12.4, 12.5, 12.5], "bonds_at_the_saddle": "Rh–C 2.53 Å", "log10_prefactor": 12.8}, {"step": "RhCp(CO)* → Rh(Cp)* + CO*", "rev-vdW-DF2": [0.0, 0.23, 10.4, 11.0, 11.4], "r²SCAN+rVV10": [0.11, 0.31, 9.5, 10.3, 10.8], "optB88-vdW": [-0.04, 0.14, 11.4, 11.8, 12.1], "RPBE": [-0.66, 0.0, 13.0, 13.1, 13.1], "bonds_at_the_saddle": "Rh–C 2.68 Å", "log10_prefactor": 13.0}, {"step": "Rh(Cp)* → Rh* + (Cp)*", "note": "Its top is the highest of several saddles.", "rev-vdW-DF2": [0.07, 0.71, 4.7, 5.9, 6.7], "r²SCAN+rVV10": [0.01, 0.66, 5.2, 6.3, 7.1], "optB88-vdW": [0.13, 0.76, 4.1, 5.4, 6.3], "RPBE": [0.69, 1.3, -1.6, 0.7, 2.3], "bonds_at_the_saddle": "Rh–C 2.08 Å", "log10_prefactor": 12.1}, {"step": "(Cp)* → CHCHCHCHCH*", "times": "1/3", "rev-vdW-DF2": [0.36, 1.14, 1.6, 3.6, 5.0], "r²SCAN+rVV10": [0.31, 1.17, 1.3, 3.3, 4.8], "optB88-vdW": [0.44, 1.2, 0.9, 3.0, 4.5], "RPBE": [0.47, 1.23, 0.6, 2.8, 4.3], "bonds_at_the_saddle": "C–C 1.99 Å", "log10_prefactor": 13.6}, {"step": "CHCHCHCHCH* → CHCHCHCHC* + H*", "times": "1/3", "rev-vdW-DF2": [-0.25, 0.33, 10.6, 11.1, 11.4], "r²SCAN+rVV10": [-0.31, 0.31, 10.8, 11.2, 11.5], "optB88-vdW": [-0.2, 0.38, 10.0, 10.6, 11.0], "RPBE": [-0.22, 0.37, 10.2, 10.7, 11.1], "bonds_at_the_saddle": "C–H 1.57 Å", "log10_prefactor": 13.9}, {"step": "CHCHCHCHC* → CCHCHCHC* + H*", "times": "1/3", "rev-vdW-DF2": [-0.23, 0.39, 10.6, 11.1, 11.6], "r²SCAN+rVV10": [-0.3, 0.35, 11.0, 11.5, 11.9], "optB88-vdW": [-0.21, 0.42, 10.2, 10.8, 11.3], "RPBE": [-0.27, 0.37, 10.8, 11.3, 11.7], "bonds_at_the_saddle": "C–H 1.50 Å", "log10_prefactor": 14.5}, {"step": "(Cp)* + H* → CpH*", "times": "2/3", "rev-vdW-DF2": [0.63, 0.9, 3.4, 5.1, 6.3], "r²SCAN+rVV10": [0.73, 0.96, 2.8, 4.7, 5.9], "optB88-vdW": [0.55, 0.93, 3.2, 4.9, 6.2], "RPBE": [0.53, 0.89, 3.6, 5.3, 6.4], "bonds_at_the_saddle": "C–H 1.48 Å", "log10_prefactor": 13.1}, {"step": "CpH* → CpH(g)", "times": "2/3", "rev-vdW-DF2": [2.29, 2.29, -6.0, -1.8, 1.1], "r²SCAN+rVV10": [2.66, 2.66, -9.9, -5.1, -1.7], "optB88-vdW": [2.19, 2.19, -4.9, -1.0, 1.8], "RPBE": [0.8, 0.8, 9.9, 11.3, 12.2], "log10_prefactor": 18.3}, {"step": "CO* → CO(g)", "times": "2", "rev-vdW-DF2": [2.1, 2.1, -5.7, -1.9, 0.7], "r²SCAN+rVV10": [2.3, 2.3, -7.8, -3.7, -0.8], "optB88-vdW": [2.0, 2.0, -4.6, -1.0, 1.5], "RPBE": [1.58, 1.58, -0.2, 2.7, 4.6], "log10_prefactor": 16.6}, {"step": "Rh* → Rh(s)", "reaction_energy_eV": {"rev-vdW-DF2": -1.55, "r²SCAN+rVV10": -1.62, "optB88-vdW": -1.47, "RPBE": -1.36}}]}, {"dose": "H2", "sum": "1/3 CCHCHCHC* + 17/6 H2(g) → 5/3 CH4(g)", "steps": [{"step": "H2(g) → H2*", "times": "17/6", "rev-vdW-DF2": [-0.47, 0.0, 5.8, 5.7, 5.7], "r²SCAN+rVV10": [-0.65, 0.0, 5.8, 5.7, 5.7], "optB88-vdW": [-0.39, 0.0, 5.8, 5.7, 5.7], "RPBE": [-0.22, 0.0, 5.8, 5.7, 5.7]}, {"step": "H2* → 2 H*", "times": "17/6", "rev-vdW-DF2": [-0.57, 0.02, 13.0, 13.1, 13.1], "r²SCAN+rVV10": [-0.62, 0.01, 13.0, 13.1, 13.1], "optB88-vdW": [-0.53, 0.04, 13.0, 13.1, 13.1], "RPBE": [-0.53, 0.03, 13.0, 13.1, 13.1], "bonds_at_the_saddle": "H–H 1.17 Å", "log10_prefactor": 13.3}, {"step": "CCHCHCHC* + H* → CHCHCHCHC*", "times": "1/3", "rev-vdW-DF2": [0.23, 0.62, 6.4, 7.6, 8.4], "r²SCAN+rVV10": [0.3, 0.65, 6.1, 7.3, 8.2], "optB88-vdW": [0.21, 0.63, 6.3, 7.5, 8.3], "RPBE": [0.27, 0.64, 6.2, 7.4, 8.3], "bonds_at_the_saddle": "C–H 1.50 Å", "log10_prefactor": 13.0}, {"step": "CHCHCHCHC* → CHCHCHC* + CH*", "times": "1/3", "rev-vdW-DF2": [0.06, 1.15, 1.6, 3.7, 5.1], "r²SCAN+rVV10": [-0.03, 1.19, 1.2, 3.3, 4.8], "optB88-vdW": [0.15, 1.14, 1.7, 3.7, 5.2], "RPBE": [0.12, 1.09, 2.3, 4.2, 5.6], "bonds_at_the_saddle": "C–C 1.96 Å", "log10_prefactor": 13.8}, {"step": "CHCHCHC* → CHCHC* + CH*", "times": "1/3", "rev-vdW-DF2": [0.0, 0.92, 3.6, 5.3, 6.4], "r²SCAN+rVV10": [-0.09, 0.96, 3.2, 4.9, 6.1], "optB88-vdW": [0.0, 0.94, 3.4, 5.1, 6.3], "RPBE": [-0.01, 0.94, 3.5, 5.1, 6.3], "bonds_at_the_saddle": "C–C 1.94 Å", "log10_prefactor": 13.4}, {"step": "CHCHC* → CHC* + CH*", "times": "1/3", "rev-vdW-DF2": [-0.07, 1.14, 2.0, 4.1, 5.5], "r²SCAN+rVV10": [-0.16, 1.19, 1.5, 3.6, 5.1], "optB88-vdW": [0.0, 1.17, 1.7, 3.8, 5.2], "RPBE": [-0.01, 1.18, 1.6, 3.7, 5.2], "bonds_at_the_saddle": "C–C 2.00 Å", "log10_prefactor": 14.1}, {"step": "CHC* + H* → C2H2*", "times": "1/3", "rev-vdW-DF2": [-0.27, 0.7, 6.0, 7.3, 8.3], "r²SCAN+rVV10": [-0.17, 0.75, 5.4, 6.8, 7.8], "optB88-vdW": [-0.4, 0.7, 6.0, 7.3, 8.3], "RPBE": [-0.39, 0.7, 6.0, 7.3, 8.2], "bonds_at_the_saddle": "C–H 1.61 Å", "log10_prefactor": 13.5}, {"step": "C2H2* → 2 CH*", "times": "1/3", "rev-vdW-DF2": [-0.46, 0.68, 6.0, 7.1, 8.0], "r²SCAN+rVV10": [-0.57, 0.65, 6.3, 7.4, 8.2], "optB88-vdW": [-0.4, 0.73, 5.4, 6.7, 7.6], "RPBE": [-0.4, 0.72, 5.5, 6.8, 7.7], "bonds_at_the_saddle": "C–C 2.31 Å", "log10_prefactor": 13.1}, {"step": "CH* + H* → CH2*", "times": "5/3", "rev-vdW-DF2": [0.59, 0.64, 6.3, 7.5, 8.4], "r²SCAN+rVV10": [0.65, 0.69, 5.7, 7.1, 8.0], "optB88-vdW": [0.56, 0.64, 6.3, 7.6, 8.4], "RPBE": [0.55, 0.62, 6.6, 7.8, 8.6], "bonds_at_the_saddle": "C–H 1.44 Å", "log10_prefactor": 13.2}, {"step": "CH2* + H* → CH3*", "times": "5/3", "rev-vdW-DF2": [0.18, 0.59, 6.7, 7.9, 8.7], "r²SCAN+rVV10": [0.23, 0.64, 6.1, 7.4, 8.3], "optB88-vdW": [0.12, 0.58, 6.8, 7.9, 8.8], "RPBE": [0.14, 0.58, 6.8, 7.9, 8.8], "bonds_at_the_saddle": "C–H 1.58 Å", "log10_prefactor": 13.1}, {"step": "CH3* + H* → CH4*", "times": "5/3", "rev-vdW-DF2": [0.05, 0.67, 6.7, 8.0, 9.0], "r²SCAN+rVV10": [0.22, 0.79, 5.3, 6.9, 8.1], "optB88-vdW": [-0.15, 0.57, 7.7, 8.9, 9.8], "RPBE": [-0.47, 0.44, 9.0, 10.0, 10.7], "bonds_at_the_saddle": "C–H 1.55 Å", "log10_prefactor": 13.9}, {"step": "CH4* → CH4(g)", "times": "5/3", "rev-vdW-DF2": [0.14, 0.14, 11.2, 11.3, 11.3], "r²SCAN+rVV10": [0.21, 0.21, 10.6, 10.8, 10.9], "optB88-vdW": [0.19, 0.19, 10.8, 10.9, 11.0], "RPBE": [-0.11, 0.0, 13.0, 13.1, 13.1], "log10_prefactor": 12.6}]}]}, "competing_reactions": {"fastest_steps_of_each_reactant_and_ligand": {"RhCp(CO)2*": [{"step": "RhCp(CO)2* → RhCp(CO)* + CO*", "values": "as above"}, {"step": "RhCp(CO)2* → Rh(cyclo[CCHCHCHCH])(CO)2* + H*", "rev-vdW-DF2": [-0.88, 0.53, 8.7, 9.4, 9.8], "r²SCAN+rVV10": [-1.12, 0.44, 9.7, 10.2, 10.5], "optB88-vdW": [-0.66, 0.75, 6.4, 7.4, 8.2], "RPBE": [-0.12, 1.17, 2.0, 3.8, 5.1], "bonds_at_the_saddle": "C–H 1.58 Å", "log10_prefactor": 14.0}, {"step": "RhCp(CO)2* → Rh(CO)2* + (Cp)*", "note": "Its top is the highest of several saddles.", "rev-vdW-DF2": [-0.84, 0.44, 8.4, 9.1, 9.6], "r²SCAN+rVV10": [-1.05, 0.42, 8.6, 9.3, 9.8], "optB88-vdW": [-0.68, 0.44, 8.4, 9.2, 9.7], "RPBE": [-0.24, 0.63, 6.4, 7.5, 8.2], "bonds_at_the_saddle": "Rh–C 2.20 Å", "log10_prefactor": 13.0}, {"step": "RhCp(CO)2* → RhCp(CO)2(g)", "rev-vdW-DF2": [3.17, 3.17, -15.2, -9.4, -5.4], "r²SCAN+rVV10": [3.64, 3.64, -20.1, -13.5, -8.9], "optB88-vdW": [3.18, 3.18, -15.2, -9.4, -5.4], "RPBE": [1.42, 1.42, 3.6, 6.1, 7.8], "log10_prefactor": 18.5}], "CH3CH2I*": [{"step": "CH3CH2I* → C2H4* + H* + I*", "note": "In DFT further bonds parted beyond its top. No minimum was found for CH2CH2I*, whose pieces stand for it.", "rev-vdW-DF2": [-1.58, 0.19, 11.8, 12.0, 12.2], "r²SCAN+rVV10": [-1.86, 0.21, 11.7, 11.9, 12.0], "optB88-vdW": [-1.49, 0.2, 11.7, 11.9, 12.1], "RPBE": [-1.22, 0.26, 11.1, 11.4, 11.6], "bonds_at_the_saddle": "C–H 1.20 Å", "log10_prefactor": 13.7}, {"step": "CH3CH2I* → C2H5* + I*", "rev-vdW-DF2": [-1.21, 0.39, 9.6, 10.2, 10.7], "r²SCAN+rVV10": [-1.4, 0.39, 9.6, 10.2, 10.7], "optB88-vdW": [-1.21, 0.4, 9.5, 10.1, 10.6], "RPBE": [-1.01, 0.54, 8.0, 8.9, 9.5], "bonds_at_the_saddle": "C–I 2.73 Å", "log10_prefactor": 13.6}, {"step": "CH3CH2I* → CH3CH2I(g)", "rev-vdW-DF2": [1.34, 1.34, 2.5, 4.8, 6.5], "r²SCAN+rVV10": [1.57, 1.57, 0.1, 2.8, 4.7], "optB88-vdW": [1.32, 1.32, 2.7, 5.0, 6.6], "RPBE": [0.32, 0.32, 13.0, 13.1, 13.1], "log10_prefactor": 16.6}], "H2*": [{"step": "H2* → 2 H*", "values": "as above"}, {"step": "H2* → H2(g)", "rev-vdW-DF2": [0.47, 0.47, 9.4, 10.2, 10.7], "r²SCAN+rVV10": [0.65, 0.65, 7.4, 8.6, 9.3], "optB88-vdW": [0.39, 0.39, 10.3, 10.9, 11.3], "RPBE": [0.22, 0.22, 12.0, 12.3, 12.6], "log10_prefactor": 14.3}], "(Cp)*": [{"step": "(Cp)* → cyclo[CCHCHCHCH]* + H*", "rev-vdW-DF2": [0.69, 1.13, 2.8, 4.7, 6.0], "r²SCAN+rVV10": [0.66, 1.16, 2.6, 4.5, 5.9], "optB88-vdW": [0.74, 1.19, 2.3, 4.2, 5.6], "RPBE": [0.74, 1.19, 2.3, 4.2, 5.6], "bonds_at_the_saddle": "C–H 1.71 Å", "log10_prefactor": 14.7}, {"step": "(Cp)* → CHCHCHCHCH*", "values": "as above"}], "CO*": [{"step": "CO* → CO(g)", "values": "as above"}, {"step": "CO* → C* + O*", "rev-vdW-DF2": [0.96, 2.8, -16.9, -11.8, -8.2], "r²SCAN+rVV10": [0.79, 2.83, -17.2, -12.1, -8.4], "optB88-vdW": [1.0, 2.84, -17.4, -12.2, -8.5], "RPBE": [1.24, 3.04, -19.5, -13.9, -10.0], "bonds_at_the_saddle": "C–O 1.86 Å", "log10_prefactor": 12.8}]}, "the_precursor_alone": {"about": "One dose and purge of the precursor on the clean face at 400 °C, in rev-vdW-DF2's simulation.", "gases_given_off_less_taken_up_per_nm2": {"CO(g)": 8.8, "RhCp(CO)2(g)": -4.4, "H2(g)": 3.8, "CpH(g)": 0.42, "C2H2(g)": 0.018}, "left_on_each_nm2": {"CCHCHCHC*": 3.7, "CCHCHC*": 0.29}, "one_of_its_routes": "RhCp(CO)2(g) → Rh(s) + CCHCHCHC* + 2 CO(g) + H2(g)", "steps": [{"step": "RhCp(CO)2(g) → RhCp(CO)2*", "values": "as above"}, {"step": "RhCp(CO)2* → RhCp(CO)* + CO*", "values": "as above"}, {"step": "RhCp(CO)* → Rh(Cp)* + CO*", "values": "as above"}, {"step": "Rh(Cp)* → Rh* + (Cp)*", "values": "as above"}, {"step": "(Cp)* → cyclo[CCHCHCHCH]* + H*", "values": "as above"}, {"step": "cyclo[CCHCHCHCH]* → CHCHCHCHC*", "rev-vdW-DF2": [-0.57, 0.85, 4.3, 5.8, 6.9], "r²SCAN+rVV10": [-0.67, 0.87, 4.1, 5.6, 6.7], "optB88-vdW": [-0.51, 0.9, 3.8, 5.4, 6.5], "RPBE": [-0.5, 0.89, 3.9, 5.4, 6.6], "bonds_at_the_saddle": "C–C 1.98 Å", "log10_prefactor": 13.3}, {"step": "CHCHCHCHC* → CCHCHCHC* + H*", "values": "as above"}, {"step": "CO* → CO(g)", "times": "2", "values": "as above"}, {"step": "2 H* → H2*, with no saddle by assumption", "note": "Many starts of H2* fell apart as they relaxed on the learned potential PET-MAD, so the simulation lets it split and rejoin with no saddle, beside any path that has one. DFT didn't test that.", "reaction_energy_eV": {"rev-vdW-DF2": 0.57, "r²SCAN+rVV10": 0.62, "optB88-vdW": 0.53, "RPBE": 0.53}}, {"step": "H2* → H2(g)", "values": "as above"}, {"step": "Rh* → Rh(s)", "values": "as above"}]}, "by_thermodynamics": {"about": "Each reactant's most favourable overall reaction by itself or with the film, whatever its rate, among the calculated solids and this network's gases, by rev-vdW-DF2's free energy at 300 °C.", "RhCp(CO)2": {"reaction": "RhCp(CO)2(g) → Rh(s) + 19/4 C(s) + CO2(g) + 5/4 CH4(g)", "electronic energy, and free energy at 200, 300 and 400 °C with each gas at 1 bar, in eV": {"rev-vdW-DF2": [-3.49, -3.92, -4.01, -4.08], "r²SCAN+rVV10": [-3.61, -4.04, -4.12, -4.2], "optB88-vdW": [-3.52, -3.95, -4.04, -4.11], "RPBE": [-2.49, -2.91, -3.0, -3.07]}, "agreement": "The functionals agree on the sign at 300 °C, where they differ by up to 1.12 eV, or 30% of its mean size."}, "CH3CH2I": {"reaction": "1/3 Rh(s) + CH3CH2I(g) → 1/3 RhI3(s) + 3/4 C(s) + 5/4 CH4(g)", "electronic energy, and free energy at 200, 300 and 400 °C with each gas at 1 bar, in eV": {"rev-vdW-DF2": [-1.23, -1.23, -1.22, -1.21], "r²SCAN+rVV10": [-1.34, -1.34, -1.33, -1.33], "optB88-vdW": [-1.33, -1.33, -1.32, -1.32], "RPBE": [-0.8, -0.8, -0.79, -0.78]}, "agreement": "The functionals agree on the sign at 300 °C, where they differ by up to 0.54 eV, or 46% of its mean size."}, "H2": "none"}, "decomposition_in_the_gas": {"method": "Single points in Gaussian bases in our DFT code, on PBE0-D3(BJ) structures, for the single steps that a search with the learned potential OrbMol-v2 found likeliest. Saddles have transition-state theory's rates, and bonds that break without one a ceiling, from rejoining at every collision. The rates are for 10 Pa of the vapour in 100 Pa of N2, and are forward ones alone, so less is lost where the products rejoin. Surfaces, chains and routes of several steps aren't counted, and can be far faster. Against 5 measured rates of silanes' and aluminium alkyls' eliminations at high pressure, the rates were off by a mean factor of 18.1 in ωB97M-V, 19.8 in PBE0-D3(BJ) and 86.0 in r²SCAN-D4. As free-energy barriers, in ωB97M-V, 8 differences between them of over 0.2 eV (0.68 on average) were 29% off, and 100% had the right sign. So ωB97M-V missed our pass mark (tenfold, with differences under 50% off and 85% right in sign). No transition metal's rate was checked, nor the slowing at low pressure. These rates aren't in the simulation.", "RhCp(CO)2": {"fastest_at_400_°C": "RhCp(CO)2 → RhCp(CO) + CO", "log10 of a ceiling on the calculated channels' forward rate per second at 200, 300 and 400 °C": {"ωB97M-V": [-5.1, -1.1, 1.8], "PBE0-D3(BJ)": [-8.3, -3.7, -0.5], "r²SCAN-D4": [-9.8, -5.0, -1.6], "ωB97M(2)": [-7.9, -3.4, -0.2], "CCSD(T)": [-7.0, -2.6, 0.5]}}, "CH3CH2I": {"fastest_at_400_°C": "CH3CH2I → C2H5 + I", "log10 of a ceiling on the calculated channels' forward rate per second at 200, 300 and 400 °C": {"ωB97M-V": [-9.1, -5.1, -2.4], "PBE0-D3(BJ)": [-9.4, -5.3, -2.5], "r²SCAN-D4": [-8.0, -4.2, -1.5], "ωB97M(2)": [-10.2, -6.0, -3.1], "CCSD(T)": [-10.0, -5.8, -3.0]}}, "H2": {"fastest_at_400_°C": "H2 → 2 H", "log10 of a ceiling on the calculated channels' forward rate per second at 200, 300 and 400 °C": {"ωB97M-V": [-39.8, -31.6, -25.8], "PBE0-D3(BJ)": [-38.0, -30.1, -24.5], "r²SCAN-D4": [-39.4, -31.3, -25.6], "ωB97M(2)": [-39.8, -31.6, -25.8], "CCSD(T)": [-40.2, -31.9, -26.1]}}}}, "simulated_growth": {"about": "Simulated every 25 °C. Growth is the metal's atoms a nm² in the last cycle, and counts from 0.15. It's unlimited, as in chemical vapour deposition, if it's over 30 or if a dose of the precursor by itself still deposits over a quarter as much after 200 to 1,900 s of it, on the shared steps, which lack any traps or routes that this cycle's add. That deposit may then still be changing, by tenfold or more. What one reactant deposits otherwise is named at about that share, and etching is a net loss of the metal. Such rates assume an endless supply of gas. Self-limited growth needn't be saturated, since the cycle may clear the residues that stop a reactant by itself. A window is where growth is self-limited, the metal's share of the deposit is within 9 at.% of the film's, the precursor doesn't go on depositing with its residues, and no foreign solid is named. One is named only if it's favoured at the end of every dose (in unlimited growth, of the precursor's), among the elements and the incomplete set of compounds, nearly all binary, that were calculated. The face also has to hold over one atom a nm² of each of its foreign elements, even if only in whole ligands, so a solid may be favoured within a window too. Of several, the one that gains most for each of its atoms is named, though another may be more stable. Wherever growth passed those tests as self-limited, up to five cycles were also run with the precursor's dose 100 times as long, and likewise with that of any co-reactant with Al or Zn. The precursor's part of a deposit is its metal, and that co-reactant's is all the rest. Unless that part was then under 4.5 atoms a nm², or under 7.5 times the usual growth, whole runs followed with the dose 10 and 100 times as long, and one that swings gives its mean. A rise from one length to the next is steep if each usual dose's length adds over 0.15 atoms a nm², and over a quarter of the usual growth. Growth doesn't count as self-limited where that part passes 45 atoms a nm² (80 for the precursor on a metal, with a co-reactant of Si or B, or with one of Al or Zn where the precursor alone deposits under 0.15) with or after a steep rise, even if it then levels off. Where the hundredfold dose gave under 45, but over 13.5 and over 22.5 times the usual growth, a dose 1,000 times as long was run too, which counts only if its own rise is steep. All those runs start from the clean face, which a longer dose can poison sooner, so a rise can be missed. The amounts are given up to 400 °C, and not for the further runs. All four functionals put every checked deposition from a halide, a carbonyl or RuO4 too far uphill, by about half of its enthalpy's mean size, so a lack of growth, or etching, may be false even where they agree.", "doubt": "The precursor's carbon has no sink in the model's main runs, so any that stays shuts the face, and limits the growth by assumption. A lack of deposition by the precursor alone, or a window's upper end, is therefore no sign that it's stable. In the other limit, if its carbon can also become graphite with no barrier, which may be too easy, the precursor alone first goes on depositing at 400 °C in rev-vdW-DF2. Only bare C atoms and chains become graphite, so any other fragments can jam the face, and delay that by over 100 K. ", "rev-vdW-DF2": {"outcomes": {"50 to 75 °C": "no growth of Rh", "100 °C": "self-limited growth", "125 to 275 °C": "self-limited growth, with solid C favoured", "300 to 650 °C": "self-limited growth"}, "°C": [100, 150, 200, 250, 300, 350, 400], "Rh in a cycle": [0.26, 0.45, 0.67, 2.3, 7.0, 5.6, 4.4], "Rh from the precursor alone, with no sink for its carbon": [0.02, 0, 0, 0, 0, 0, 0], "Rh from the precursor alone, if its residues can form solids, and its carbon graphite, with no barrier": [0.02, 0, 0, 0, 0, 0.008, 0.45], "still_changing_in_the_last_cycle": "150 to 175 °C", "C left in broken ligands by its first dose": [4.9, 9.7, 20, 20, 20, 20, 20], "at_75_°C_where_the_cycles_give_no_growth": {"left_on_each_nm2": {"CO*": 12, "I*": 7.0, "H*": 0.99, "CCHCHCHC*": 0.06}, "most_limiting_step": "CO* → CO(g), in the dose and purge of RhCp(CO)2. Its barrier on the bare face is 2.10 eV. Made ten times faster both ways, it raises the growth a few cycles later from 0.03 to 0.18, the most of 6 tried that pile up no residue. Over the last 20 of 200 more cycles the mean growth is 0.18 with that haste, and 0.03 without."}}, "r²SCAN+rVV10": {"outcomes": {"50 to 125 °C": "no growth of Rh", "150 to 175 °C": "self-limited growth", "200 °C": "no growth of Rh", "225 to 650 °C": "self-limited growth"}, "°C": [100, 150, 200, 250, 300, 350, 400], "Rh in a cycle": [0.021, 0.34, 0.11, 7.7, 10, 8.5, 6.4], "Rh from the precursor alone, with no sink for its carbon": [0, 0.028, 0, 0, 0, 0, 0], "Rh from the precursor alone, if its residues can form solids, and its carbon graphite, with no barrier": [0, 0.028, 0, 0, 0, 0, 0.37], "still_changing_in_the_last_cycle": "150 to 175 °C", "earlier_cycles_that_did_grow_where_the_last_doesn't,_if_ten_or_more": {"125 °C": 32, "200 °C": 50}, "C left in broken ligands by its first dose": [4.1, 7.7, 10, 20, 20, 20, 20], "at_125_°C_where_the_cycles_give_no_growth": {"left_on_each_nm2": {"CO*": 9.4, "I*": 7.0, "H*": 4.0, "CCHCHCHC*": 0.53}, "most_limiting_step": "CO* → CO(g), in the dose and purge of RhCp(CO)2. Its barrier on the bare face is 2.30 eV. Made ten times faster both ways, it raises the growth a few cycles later from 0.14 to 0.47, the most of 7 tried that pile up no residue. Over the last 20 of 200 more cycles the mean growth is 0.42 with that haste, and 0.14 without."}}, "optB88-vdW": {"outcomes": {"50 °C": "no growth of Rh", "75 to 300 °C": "self-limited growth, with solid C favoured", "325 to 650 °C": "self-limited growth"}, "°C": [100, 150, 200, 250, 300, 350, 400], "Rh in a cycle": [0.17, 0.57, 0.34, 1.4, 5.7, 5.6, 4.4], "Rh from the precursor alone, with no sink for its carbon": [0.024, 0, 0, 0, 0, 0, 0], "Rh from the precursor alone, if its residues can form solids, and its carbon graphite, with no barrier": [0.024, 0, 0, 0, 0, 0.0084, 0.31], "still_changing_in_the_last_cycle": "75 and 175 to 200 °C", "earlier_cycles_that_did_grow_where_the_last_doesn't,_if_ten_or_more": {"50 °C": 10}, "C left in broken ligands by its first dose": [1.4, 14, 20, 20, 20, 20, 20], "at_50_°C_where_the_cycles_give_no_growth": {"left_on_each_nm2": {"CO*": 12, "I*": 7.0, "H*": 0.26}, "most_limiting_step": "CO* → CO(g), in the dose and purge of RhCp(CO)2. Its barrier on the bare face is 2.00 eV. Made ten times faster both ways, it raises the growth a few cycles later from 0.0095 to 0.057, the most of 7 tried that pile up no residue. Over the last 20 of 200 more cycles the mean growth is 0.058 with that haste, and 0.0095 without."}}, "RPBE": {"outcomes": {"50 °C": "no growth of Rh", "75 °C": "self-limited growth", "100 to 250 °C": "no growth of Rh, with solid C favoured", "275 to 425 °C": "self-limited growth, with solid C favoured", "450 to 650 °C": "self-limited growth"}, "°C": [100, 150, 200, 250, 300, 350, 400], "Rh in a cycle": [0, 0, 0.019, 0.12, 0.58, 1.4, 2.1], "Rh from the precursor alone, with no sink for its carbon": [0.016, 0.0086, 0, 0, 0, 0, 0], "Rh from the precursor alone, if its residues can form solids, and its carbon graphite, with no barrier": [0.016, 0.0086, 0, 0, 0.029, 0.75, 3.8], "still_changing_in_the_last_cycle": "75 °C", "earlier_cycles_that_did_grow_where_the_last_doesn't,_if_ten_or_more": {"100 °C": 17}, "C left in broken ligands by its first dose": [1.0, 8.2, 11, 13, 13, 13, 13], "at_50_°C_where_the_cycles_give_no_growth": {"left_on_each_nm2": {"CO*": 7.7, "I*": 4.0}, "most_limiting_step": "CO* → CO(g), in the dose and purge of CH3CH2I. Its barrier on the bare face is 1.58 eV. Made ten times faster both ways, it raises the growth a few cycles later from 0.059 to 0.28, the most of 5 tried that pile up no residue. Over the last 20 of 200 more cycles the mean growth is 0.28 with that haste, and 0.059 without."}}, "rev-vdW-DF2, if every adsorbate crowds every other": {"50 °C": "no growth of Rh", "75 °C": "no growth of Rh, with solid C favoured", "100 to 200 °C": "self-limited growth, with solid C favoured", "225 to 250 °C": "no growth of Rh, with solid C favoured", "275 to 300 °C": "self-limited growth, with solid C favoured", "325 to 650 °C": "self-limited growth"}, "rev-vdW-DF2, if a metal atom can join or leave the film with one halogen, as at a kink": {"50 to 75 °C": "no growth of Rh", "100 °C": "self-limited growth", "125 to 275 °C": "self-limited growth, with solid C favoured", "300 to 650 °C": "self-limited growth"}}, "one_simulated_cycle": {"about": "Cycle 3 of rev-vdW-DF2's simulation at 350 °C, on each nm². Only the largest amounts are given.", "doses": [{"dose": "RhCp(CO)2", "gases_given_off_less_taken_up": {"CO(g)": 11, "RhCp(CO)2(g)": -5.6, "H2(g)": 3.1, "CpH(g)": 1.7}, "left_after_its_purge": {"I*": 4.3, "CCHCHCHC*": 4.0}}, {"dose": "CH3CH2I", "gases_given_off_less_taken_up": {"CH3CH2I(g)": -0.92, "C2H4(g)": 0.92, "H2(g)": 0.46, "I2(g)": 0.053, "HI(g)": 0.019, "I(g)": 0.0056}, "left_after_its_purge": {"I*": 4.9, "CCHCHCHC*": 3.9, "CCHCHC*": 0.11, "RhI3*": 0.054}}, {"dose": "H2", "gases_given_off_less_taken_up": {"H2(g)": -29, "CH4(g)": 16, "HI(g)": 0.79, "CpH(g)": 0.63, "C2H4(g)": 0.28}, "left_after_its_purge": {"I*": 4.3, "C*": 0.055}}]}, "simulated_window_up_to_400_°C": {"rev-vdW-DF2": "100 and 300 to 400 °C", "r²SCAN+rVV10": "150 to 175 and 225 to 400 °C", "optB88-vdW": "325 to 400 °C", "RPBE": "75 °C", "agreement": "All have one, but no temperature is in all of them.", "rev-vdW-DF2, if every adsorbate crowds every other": "325 to 400 °C", "rev-vdW-DF2, if a metal atom can join or leave the film with one halogen, as at a kink": "100 and 300 to 400 °C", "what the precursor's own deposition leaves of each window if its carbon can also become graphite with no barrier": {"rev-vdW-DF2": "100 and 300 to 400 °C", "r²SCAN+rVV10": "150 to 175 and 225 to 400 °C", "optB88-vdW": "325 to 400 °C", "RPBE": "75 °C"}, "caveat": "Within rev-vdW-DF2's window, a long dose of the precursor by itself favours solid C. It might go on decomposing on that solid, which the model can't show, so a real window may end far lower.", "solids_within_a_cycle": "At 350 °C rev-vdW-DF2 favours solid C after RhCp(CO)2, by 1.09 eV an atom; and C after CH3CH2I, by 1.07 eV an atom. The model keeps such atoms on top, for another dose to remove, so a real film may be less pure, or that solid.", "self-limited growth, without the window's other conditions": {"rev-vdW-DF2": "100 to 400 °C", "r²SCAN+rVV10": "150 to 175 and 225 to 400 °C", "optB88-vdW": "75 to 400 °C", "RPBE": "75 and 275 to 400 °C"}}}